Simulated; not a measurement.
{"formula": "AsP", "space_group": "P-3m1", "property": "band gap", "method": {"name": "HSE06, without phonons or spin–orbit coupling, but for the values that name the coupling", "program": "dft", "known_error": "In our tests on 27 semiconductors to which it gave under 1 eV, HSE06 missed the measured gap by 0.2 eV on average."}, "notes": ["HSE06's band edges were sought on its k-mesh, at points where the ground state's bands lie at or near their edges, and where its own levels pointed to a narrower gap. So a place that symmetry doesn't fix is usually taken from those bands, and is only rough.", "The change that spin–orbit coupling makes to the gap is from HSE06 made self-consistent with it.", "Coordinates of k are in the reciprocal axes of the conventional cell."], "caution": "The crystal's structure or ground state is in some doubt; see the notes after the results.", "values": {"band_gap_eV": 0.24, "gap_type": "indirect", "valence_top_at": "Γ", "conduction_bottom_at": "near k = (0.36, 0, 0.25)", "least_direct_gap_eV": 1.87, "least_direct_gap_at": "Γ", "band_gap_with_spin_orbit_eV": 0.24, "least_direct_gap_with_spin_orbit_eV": 1.86}, "measured": ["Measured on P0.5As0.5 (alloy, Cmce): band gap 0.26 eV (absorption edge from polarised infrared reflection).", "Measured on AsP (alloy, Cmce): band gap 0.23 eV (FTIR absorption)."], "structure": {"cell": {"a": 3.436, "c": 9.209}, "sites": [["As", "2d", "1/3", "2/3", 0.1839], ["P", "2d", "1/3", "2/3", 0.675]], "relaxed_in": "r²SCAN+rVV10", "starting_structure": "a calculated one from the Alexandria database"}, "ground_state": {"method": "r²SCAN+rVV10", "program": "dft", "energy_above_hull_meV_per_atom": 70, "band_gap_eV": 0.0, "magnetic_order": "none"}, "notes_on_the_results": {"notes": ["The remaining notes are on the crystal's structure and ground state.", "The crystal's relaxation moved far from the starting structure.", "Another structure of this formula, one from the Materials Project in space group C2/m, lies 45 meV per atom below the crystal.", "The ground state's bands, in r²SCAN+rVV10, touch or overlap only slightly, and that functional can close a real gap."]}, "run_times": {"this_property": ["HSE06 single point with band energies (4 atoms, 192 k-points, bands at 4 k-points): 25 s on 16 vCPUs (Intel Xeon).", "r²SCAN+SOC single point with band energies (4 atoms, 400 k-points, with a search for the band edges over many further k-points): 8 s on 16 vCPUs (Intel Xeon).", "HSE06+SOC single point with band energies (4 atoms, 192 k-points, bands at 1 k-point): 99 s on 16 vCPUs (Intel Xeon).", "r²SCAN single point, 2 runs (4 atoms): 3 s (144 k-points) and 16 s (2,888 k-points) on 4 vCPUs (Intel Xeon).", "r²SCAN single point with band energies, 2 runs (4 atoms, 576 k-points): 7 s (bands at 14 k-points) and 9 s (bands at 267 k-points) on 4 vCPUs (Intel Xeon).", "r²SCAN single point with band energies (4 atoms, 576 k-points, bands at 847 k-points): 8 s on 16 vCPUs (Intel Xeon).", "Together these used 40 vCPU-minutes."]}}